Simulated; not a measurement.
{"formula": "CaTa2O(P4O13)(P2O7)", "space_group": "C2/m", "property": "point defect", "of": {"defect": "interstitial O"}, "method": {"name": "r²SCAN supercell at one k-point, searched from several starting structures in PBEsol, corrected for its size, and set against HSE06's band edges", "program": "VASP 6.6.1, with our DFT code for the band edges and the permittivity, and pydefect 0.10.1 for the correction"}, "notes": ["Charges from +2 to −2 were calculated, in a supercell of 120 atoms whose images lie 10.6 Å apart. There, at one mean-value k-point, away from Γ, VASP relaxed 16 defect structures with PBEsol, and then, with r²SCAN, the best at each charge that the defect held. A relaxation stops, often at its first step in the second functional, once it is predicted to gain under 4 meV more in the first or 8 meV in the second, and that gain is counted. One that runs out of steps may have up to 50 meV left. The size correction (after Kumagai and Oba) uses a static permittivity of 6.7 to 7.9 by axis.", "Each charge's spin was chosen at a k-point that splits degenerate levels, and in PBEsol unless another came close there, so a higher one may be the true one. Only its likeliest places were calculated, so a lower one may have been missed. Only the nearest neighbours are listed, so longer bonds may be left out. In such a compound of Ta, HSE06's gap may be too wide as well as too narrow, and the levels' depths err with it. The edges' error also passes into the formation energies of charged states, and of those with a shallow or localised carrier.", "The remaining notes are on the crystal's structure and ground state.", "In a wide-gap oxide of Ti, V, Nb, Ta, Mo or W, the gap in r²SCAN is typically 0 to 15% below the measured edge of absorption, by our tests."], "structure": {"cell": {"a": 13.312, "b": 10.642, "c": 12.413, "beta": 96.08}, "sites": [["Ca", "4i", 0.2248, 0, 0.6334], ["Ta", "4g", 0, 0.2444, 0], ["Ta", "4i", 0.2867, 0, 0.3209], ["P", "4i", 0.1403, 0, 0.9088], ["P", "4i", 0.3434, 0, 0.043], ["P", "8j", 0.0597, 0.2644, 0.6027], ["P", "8j", 0.1108, 0.2399, 0.267], ["O", "4h", 0, 0.3321, 0.5], ["O", "4i", 0.1265, 0, 0.7896], ["O", "4i", 0.2595, 0, 0.9428], ["O", "4i", 0.2779, 0, 0.4601], ["O", "4i", 0.2974, 0, 0.1463], ["O", "8j", 0.0245, 0.1956, 0.3385], ["O", "8j", 0.0573, 0.2386, 0.1497], ["O", "8j", 0.0943, 0.3815, 0.9722], ["O", "8j", 0.0988, 0.1161, 0.9647], ["O", "8j", 0.1014, 0.3701, 0.6764], ["O", "8j", 0.1306, 0.1702, 0.5689], ["O", "8j", 0.1518, 0.364, 0.2991], ["O", "8j", 0.185, 0.1312, 0.2774]], "relaxed_in": "r²SCAN", "starting_structure": "a guess, made by putting other elements into another crystal's structure, and relaxing or resizing it with learned potentials"}, "values": {"host_band_gap_eV": 4.82, "stable_charges": [1, 0, -2], "transition_levels": [{"charges": "+1/0", "above_valence_band_eV": 1.78, "below_conduction_band_eV": 3.04}, {"charges": "0/-2", "above_valence_band_eV": 2.87, "below_conduction_band_eV": 1.95}], "formation_energy_with_fermi_level_at_valence_band_top_eV": {"+2": 0.47, "+1": 0.24, "0": 2.02, "-2": 7.75}, "formation_energy_with_fermi_level_in_mid_gap_eV": 2.02, "growth_for_these_energies": {"favours_the_defect": "most", "chemical_potentials_from_elements_at_0_K_eV": {"O": -1.1}, "in_equilibrium_with": ["O₂ gas at 1000 K and 1 bar"]}, "opposite_growth": {"chemical_potentials_from_elements_at_0_K_eV": {"O": -3.06}, "in_equilibrium_with": ["elemental P", "solid TaO(PO₄) from the Materials Project", "solid CaP₂O₆"], "adds_to_formation_energy_eV": 1.96}, "unpaired_electrons": {"+1": 1, "0": 0, "-2": 0}}, "ground_state": {"method": "r²SCAN", "program": "our DFT code", "energy_above_hull_meV_per_atom": 0, "magnetic_order": "none"}, "notes_on_the_results": {"notes": ["Aligned by the mean electrostatic potential, HSE06's valence-band top lies 0.81 eV below r²SCAN's, and its conduction-band bottom 0.31 eV above r²SCAN's, whose gap is 3.70 eV with the supercell's settings. These values leave out spin–orbit coupling, which narrows the ground state's gap by 0.04 eV. Unless it is said below, a deep level stays put while those edges move, so its depth changes by that edge's shift.", "The level (0/−2) takes more than one electron at once (negative U), and there the charge −1 lies 0.20 eV higher with its hole self-trapped (and its self-interaction taken out).", "At a charge of −2, it has 1 P at 1.47 Å, and one P atom has moved 1.3 Å towards it. At a charge of 0, it has 1 O at 1.50 Å, and one O atom has moved 0.8 Å away from it. At a charge of +1, with one unpaired electron and 94% of the atoms' spin on two O, it has 1 O at 1.36 Å, and one O atom has moved 0.7 Å away from it.", "From its element at 0 K, whatever else that would form, it costs 1.10 eV less.", "The following capture's numbers are only for information, and aren't settled, since one of its two states is never stable. At a charge of −1 the defect can capture an electron from the conduction-band bottom, which frees 2.15 eV. The atoms then move, by 4.0 amu^½ Å in mass-weighted distance, and give 1.53 eV to phonons, so the emission peaks at 0.62 eV. Of that relaxation, 0.38 eV is the correction for the cell's size, mostly for the ions' polarisation beyond it. The motion and its forces are only those within the cell. By the forces that set off that motion, the phonons' mean energy is 85 meV, and so the Huang–Rhys factor is 18. That makes the band 0.85 eV wide at half its height in the cold, and 0.88 eV at 300 K. The two states' parabolas cross 0.06 eV up, which is the classical barrier to capture without light. Any error in HSE06's gap passes into these energies. This capture is at the level (−1/−2), 2.67 eV above the valence-band top and 2.15 eV below the conduction-band bottom. That isn't among the levels above, since the state at a charge of −1 misses being stable by 0.20 eV where it comes nearest. In that state the hole traps itself. 71% of its orbital is on one O, with 21% on another O nearby. The first O's bond to P, of 1.47 Å, lengthens by 0.08 Å.", "With the Fermi level at the valence-band top, the formation energy is 5.08 eV at a charge of −1. By these runs that charge is never stable.", "O₂ is taken as no richer than at 1000 K and 1 bar, and all else is at 0 K. With the Fermi level less than 0.94 eV below the conduction-band bottom its energy is below zero, so it would form until it had pushed the Fermi level back."], "on_the_method": {"known_error": "This sort of defect wasn't checked systematically, but donors' levels deeper than 0.1 eV were 0.4 eV from measured ones on average, and anion vacancies' 0.6 eV; formation energies were 0.5 eV off for Schottky and Frenkel pairs, nearly all in halides, and a like calculation of neutral oxygen vacancies was 0.8 eV off."}}, "run_times": {"this_property": ["Our DFT code, r²SCAN single point (60 atoms, 16 k-points): 8 s on 16 vCPUs (AMD EPYC).", "Our DFT code, HSE06 single point with band energies (60 atoms, 9 k-points, bands at 1 k-point): 4.2 min on 32 vCPUs (Intel Xeon).", "Our DFT code, r²SCAN single point with band energies (60 atoms, 30 k-points, bands at 4 k-points): 17 s on 16 vCPUs (AMD EPYC).", "Our DFT code, r²SCAN DFPT Γ-point phonons, permittivity and Born charges with their ground state (60 atoms, 16 k-points, further k-points of its own for the field's response): 7.6 min on 16 vCPUs (Intel Xeon).", "pydefect, finite-size charge corrections, 22 runs: 2 to 9 s each on 4 vCPUs (AMD EPYC), summing to 67 s.", "Its runs, timed or not, include those on the perfect crystal, and any on an element, but not those behind its hull of competing phases."]}}